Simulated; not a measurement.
{"formula": "Rh2SnBi", "space_group": "P-6m2", "property": "optical response and colour of a metal", "method": {"name": "r²SCAN", "program": "dft", "known_error": "In our tests on 21 metals, its reflectance near 633 nm missed the measured one by 4 percentage points in the median, but by 19 to 28 in copper, TiN and AuAl₂, and in an earlier test by 38 in VN."}, "notes": ["The spectrum is that of independent particles, without local fields or spin–orbit coupling. The free electrons' damping isn't calculated, but taken as 0.1 eV. The transitions between bands are smeared by 0.1 eV, and their lifetimes, which would smooth peaks and dips, are left out.", "A reflectance is a flat surface's at normal incidence, and the colour is that of its mirror reflection in daylight. They and ε are means over polarisations. The film is free-standing and has that mean ε, and the sunlight is AM1.5G. The sphere is far smaller than the wavelength, and a value for a range is a mean over photon energy.", "The lowest plasmon is taken as the first energy at which ε₁ rises through zero with an ε₂ under 2, or under 5 if that zero is sharp. The strongest peak of energy loss can lie far higher. Over 8 eV ε₁ often grazes zero, so the plasmon can be many eV wide, and another zero could have counted. Its energy hasn't been tested against measurement."], "values": {"unscreened_plasma_energy_of_free_electrons_eV": 6.4, "least_unscreened_plasma_energy_over_polarisations_eV": 5.02, "polarisation_of_plasmon_and_onset": "across c", "lowest_plasmon_eV": 15.8, "interband_onset_eV": null, "reflectance_percent": {"450 nm": 43, "550 nm": 54, "633 nm": 57, "650 nm": 57}, "permittivity_at_633_nm": {"ε1": -5.1, "ε2": 14}, "interband_ε2": {"0.5 eV": 11, "0.75 eV": 12, "1 eV": 28, "1.25 eV": 33, "1.5 eV": 17, "2 eV": 13, "3 eV": 9.9, "5 eV": 9.4}, "plasmonic_quality_−ε1/ε2_at_633_nm": 0.38, "colour_CIELAB": {"L*": 78, "a*": -1, "b*": 11, "C*": 11}, "sunlight_absorbed_by_an_opaque_piece_percent": 39, "daylight_through_a_10_nm_film_percent": 35, "width_of_hyperbolic_range_eV": 0.0, "absorption_of_a_small_sphere_in_water_um2_per_um3": {"400 to 700 nm": 20, "700 to 1350 nm": 6.1}, "mean_interband_ε2_from_800_to_2500_nm": 21}, "structure": {"cell": {"a": 4.036, "c": 5.676}, "sites": [["Rh", "2g", 0, 0, 0.2446], ["Sn", "1c", "1/3", "2/3", 0], ["Bi", "1f", "2/3", "1/3", 0.5]], "relaxed_in": "r²SCAN", "starting_structure": "a calculated one, made by putting other elements into a structure from the Materials Project or the Crystallography Open Database and relaxing it with the learned potential PET-OMat"}, "ground_state": {"method": "r²SCAN", "program": "dft", "energy_above_hull_meV_per_atom": 17, "magnetic_order": "none"}, "notes_on_the_results": {"notes": ["The free electrons' plasma energy is 6.40 eV (7.0 across c and 5.0 along c). The plasmon is given for light polarised across c, where the crystal conducts best. That polarisation's ε₁ first rises through zero at 2.93 eV, but with an ε₂ of 9.1 that is too damped to count as a plasmon. The lowest zero that is sharp, or has little loss, is the plasmon at 15.80 eV.", "Up to 8 eV, the mean ε₂ of the transitions between bands has local peaks of 37 at 1.2 eV and 13 at 4.3 eV. For light polarised across c, the ε₂ of the transitions between bands is already over 1 at 0.3 eV, the lowest energy that is looked at, so no onset is given. A clear window, in which it stays under 1 just above the plasmon, is looked for only where the plasmon lies under 5 eV.", "At 633 nm, by axis, ε is −11 + 15i across c and 6.5 + 10i along c. Depending on the polarisation, it reflects 67% across c and 37% along c, a contrast of 30 points.", "The absorption of a small sphere of it in water has no strong, clear peak between 0.5 and 5 eV, but rises to 57 μm² per μm³ by 5 eV. The sphere's plasmon needs ε₁ near −3.5 and a small ε₂.", "From 1.53 eV to 2.92 eV, ε₁ is negative for one polarisation and positive for another, and that is the widest of several such stretches. But to count as hyperbolic it has to be larger in size than ε₂ in both, and no such range is 0.05 eV wide. Within that stretch it comes nearest at 1.96 eV, where ε is −11 + 15i across c and 6.5 + 10i along c.", "The remaining notes are on the crystal's structure and ground state.", "The crystal lies 17 meV per atom above another structure of this formula, one from OQMD in space group P2_1/c."]}, "run_times": {"this_property": ["r²SCAN single point with independent-particle optics (4 atoms, 968 k-points, 68 bands, k·p interpolation between the k-points): 39 s on 4 vCPUs (AMD EPYC)."]}}